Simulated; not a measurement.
{"formula": "Cs3Sb", "space_group": "Fm-3m", "property": "band gap under pressure", "method": {"name": "r²SCAN+rVV10, from cells of slightly less and more volume with the shape and atoms relaxed, at 0 K", "program": "dft", "known_error": "In our tests of r²SCAN on nine mostly stiff crystals without moments, the gap's dE/d ln V was on average 1.0 eV from the measured one and its dE/dP 7 meV per GPa, though a soft crystal's error per GPa can be many times that."}, "notes": ["The slopes leave out spin–orbit coupling, which can change them.", "The remaining notes are on the crystal's structure and ground state.", "The gap in r²SCAN+rVV10 is typically 20 to 30% too narrow, by our tests.", "With spin–orbit coupling a gap in r²SCAN+rVV10 is usually too narrow, so it needn't be nearer the real one than the gap without."], "caution": "Some of these results are doubtful; see the notes after them.", "structure": {"cell": {"a": 9.084}, "sites": [["Cs", "4a", 0, 0, 0], ["Cs", "8c", 0.25, 0.25, 0.25], ["Sb", "4b", 0.5, 0.5, 0.5]], "relaxed_in": "r²SCAN+rVV10", "starting_structure": "a calculated one from the Materials Project"}, "values": {"gap_slope_with_pressure_meV_per_GPa": null, "gap_slope_with_log_volume_eV": null, "least_direct_gap_slope_with_log_volume_eV": 0.03, "hydrostatic_bulk_modulus_GPa": 13.4}, "ground_state": {"method": "r²SCAN+rVV10", "program": "dft", "energy_above_hull_meV_per_atom": 5, "band_gap_eV": 1.33, "band_gap_with_spin_orbit_eV": 1.23, "magnetic_order": "none"}, "notes_on_the_results": {"notes": ["With 2% less and more volume (steps of 0.02 in ln V), and the shape and atoms relaxed, the pressure changes by +0.28 and −0.25 GPa, which is a bulk modulus of 13.4 GPa.", "The r²SCAN+rVV10 gap changes by −31 meV when squeezed and by −8 meV when stretched. Those make no single slope. The squeezed side alone gives a dE/d ln V of 1.53 eV and the stretched side −0.39, and neither counts as a result.", "The least direct gap changes by −1 meV when squeezed and by 0 meV when stretched, so its dE/d ln V is 0.03 eV and its dE/dP is −2.1 meV per GPa.", "A slope of under 1 eV in the volume is within the method's error, so even its sign is unsure.", "The remaining notes are on the crystal's structure and ground state.", "The crystal lies 5 meV per atom above another structure of this formula, one from our own calculations in space group Pmmn."]}, "run_times": {"this_property": ["r²SCAN+rVV10 relaxation in a fixed cell, 3 runs (4 atoms, 6×6×6 k-mesh, 1 step): 6 s each on 4 vCPUs (AMD EPYC), summing to 18 s.", "r²SCAN+rVV10 single point with band energies, 3 runs (4 atoms, 4×4×4 k-mesh, bands at 22 k-points): 5 s each on 4 vCPUs (AMD EPYC), summing to 15 s.", "Together these used 2.2 vCPU-minutes."]}}